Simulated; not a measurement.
{"fragment": "W(C6H6)2", "formula": "WC12H12", "abbreviations": {"C6H6": "benzene, C6H6"}, "face": "tetragonal WSi₂(112)", "about": "Part of a network of reactions for the thermal atomic layer deposition of WSi2 on itself. The slab was cut from the crystal at rev-vdW-DF2's lattice (a = 3.226, c = 7.858 Å), and is 8.4 Å thick, with its lowest 57% of atoms held and Si outermost. In rev-vdW-DF2 it had the lowest surface energy of 19 endings of 9 low-index faces that aren't polar, each in its smallest cell, at chemical potentials midway between those of the film's equilibria with its two neighbouring solids. In rev-vdW-DF2's tests of this slab with Cl, CO and an adatom, a finer k-mesh than the energies' moved an energy of adsorption by up to 0.005 eV (0.3%), a wider cell (where the site was the same) by 0.04 eV (2.4%), and more held layers by 0.09 eV (5.5%), where the percentages are of those energies' mean size. Its outer atoms shift off their symmetric places, in patterns that lie within 0.02 eV a cell of one another. The film is taken to be this form of the crystal, though it may grow in another, or be amorphous.", "method": "Plane-wave PAW DFT. rev-vdW-DF2 made the structures and vibrations, from starts that learned potentials proposed, and r²SCAN+rVV10, optB88-vdW and RPBE are single points on those structures. optB88-vdW is close kin to rev-vdW-DF2, so their agreement shows little, and RPBE has no dispersion, so it binds large fragments too weakly. A star marks what is adsorbed. Each fragment is alone in its cell on a clean face, where a film that grows is crowded and rough. Energies are electronic, with no zero-point energy unless they say so. The slab is W32Si80, with its lowest 64 atoms held, in a cell of 1.66 nm² by 27.5 Å, with a dipole correction. Its k-mesh is 2×2 shifted for structures and 3×3 shifted for energies, which are extrapolated from a Gaussian smearing of 0.2 eV. Each energy had a search for lower electronic states. rev-vdW-DF2's also tested for a magnet, and the other methods have spin only where it found one. Free molecules and solids were relaxed in rev-vdW-DF2 too, in cells and meshes of their own, and each method has one cutoff for them and the slab. Atoms count as bonded within 1.22 times the sum of their covalent radii plus 0.1 Å, and hollows of different stacking aren't told apart. Wavenumbers are with the slab held still, so by the reduced mass the stretch of a bond to one of its atoms is too low, by up to about half where that atom is much the lighter.", "search": "The learned potential PET-MAD relaxed 112 starts, which were made by bringing the free molecule down onto the face, so a form that lies behind a barrier isn't among them. It then tried 96 changes to the lowest. Another learned potential relaxed 144 more starts. DFT relaxed 4 of the proposed structures. Its metal stayed off the slab. ", "known_errors": ["Against 9 binding energies of H, O and small molecules on Ru, Rh and Ir, derived from measurements, the mean absolute error was 0.33 eV (29% of the mean size) in rev-vdW-DF2, 0.49 (43%) in r²SCAN+rVV10, 0.33 (29%) in optB88-vdW and 0.29 (25%) in RPBE. In rev-vdW-DF2, all of them were too strong. RPBE's error is mostly that of NH₃ and two alkanes, which it binds too weakly or not at all. In rev-vdW-DF2, 7 differences between them of over 0.2 eV (0.61 on average) were 25% off, and 100% had the right sign. So rev-vdW-DF2 missed our pass mark (0.2 eV and 25%, with differences under 50% off and 85% right in sign). Trends between faces are barely tested. No measured case had a halogen, a precursor or a large ligand, or was on Mo or a compound.", "In all 26 whole reactions that were checked against tabulated enthalpies (of metal halides, carbonyls and RuO₄), all four methods put the way from the gaseous precursor to the film too far uphill, by a mean 1.6 to 1.9 eV a molecule (47% to 57% of the mean size). Their spread doesn't show this error, and how it's shared among the steps is unknown.", "A random 75 early fragments were searched again, about three times as hard and from another seed. In rev-vdW-DF2 that found a state over 0.1 eV lower (3% of a mean formation energy) in 6 of them, by at most 0.8 eV. The larger ones among them had had about 50 to 65 starts on PET-MAD, where later ones have 112."], "adsorption_energy_eV": {"reaction": "W(C6H6)2(g) → W(C6H6)2*", "rev-vdW-DF2": -1.26, "r²SCAN+rVV10": -1.39, "optB88-vdW": -1.35, "RPBE": 0.08, "range": "1.47 eV, 144% of their mean size (0.13 eV without RPBE)", "signs": "differ, but only by RPBE's"}, "formation_energy_eV": {"reaction": "W(solid) + 12 CH4(g) → W(C6H6)2* + 18 H2(g)", "rev-vdW-DF2": 13.96, "r²SCAN+rVV10": 15.73, "optB88-vdW": 13.81, "RPBE": 16.96, "range": "3.15 eV, 21% of their mean size (1.92 eV without RPBE)", "signs": "agree"}, "desorption": {"about": "Whole, by detailed balance with an ideal gas, assuming that every collision sticks with no barrier, on 15 sites a nm². It may react sooner. The adsorbate's atoms vibrate harmonically on a rigid slab, with imaginary modes and those under 50 cm⁻¹ raised to that, which understates the entropy of what is loosely bound.", "°C": [200, 300, 400], "rev-vdW-DF2_zero_point_change_on_adsorbing_eV": 0.08, "free_energy_of_adsorption_at_10_Pa_eV": {"rev-vdW-DF2": [0.15, 0.42, 0.68], "r²SCAN+rVV10": [0.02, 0.29, 0.56], "optB88-vdW": [0.05, 0.32, 0.59]}, "log10_rate_constant_per_s": {"rev-vdW-DF2": [5.2, 7.3, 8.7], "r²SCAN+rVV10": [3.8, 6.1, 7.7], "optB88-vdW": [4.2, 6.4, 8.0], "range": [1.4, 1.2, 1.0]}, "unbound_at_this_structure_or_too_weakly_bound_for_a_rate_in": ["RPBE"]}, "in_rev-vdW-DF2": {"bonded": "no bond to the slab", "bonds_to_the_slab_Å": "none, and the nearest contact is 2.53 Å", "own_bonds_Å": {"W1–C2": 2.37, "W1–C4": 2.32, "C2–C4": 1.42, "W1–C6": 2.28, "C4–C6": 1.41, "W1–C8": 2.27, "C6–C8": 1.42, "W1–C10": 2.26, "C8–C10": 1.43, "W1–C12": 2.32, "C2–C12": 1.41, "C10–C12": 1.42, "W1–C14": 2.34, "W1–C16": 2.36, "C14–C16": 1.42, "W1–C18": 2.31, "C16–C18": 1.41, "W1–C20": 2.26, "C18–C20": 1.42, "W1–C22": 2.27, "C20–C22": 1.43, "W1–C24": 2.29, "C14–C24": 1.42, "C22–C24": 1.43}, "bader_charge_e": 0.48, "bader_charges_e": {"W1": 1.2, "C2": -0.12, "C4": -0.13, "C6": -0.11, "C8": -0.13, "C10": -0.12, "C12": -0.12, "C14": -0.12, "C16": -0.12, "C18": -0.12, "C20": -0.12, "C22": -0.13, "C24": -0.12}, "work_function_eV": {"clean": 4.64, "with_it": 2.98}, "largest_move_of_a_slab_atom_Å": 0.31, "wavenumbers_cm-1": "33 39 44 48 78 89 115 135 180 289 295 330 340 346 352 362 376 449 461 576 596 601 606 611 616 789 793 837 853 854 864 873 886 908 913 930 937 966 967 980 982 991 1000 1002 1010 1107 1109 1118 1124 1127 1131 1300 1306 1382 1393 1408 1409 1416 1421 1447 1457 1494 1497 3032 3039 3052 3059 3080 3084 3087 3091 3098 3100 3103 3107", "poses_and_their_eV_above_it_on_the_structures_mesh": [["no bond to the slab", 0.0], ["no bond to the slab", 0.31], ["no bond to the slab", 0.32]], "structure_Å": "W1 0.00 0.00 3.34; C2 -0.32 2.07 2.25; H3 -0.50 2.29 1.20; C4 1.02 1.99 2.72; H5 1.84 2.10 2.01; C6 1.27 1.74 4.09; H7 2.30 1.69 4.47; C8 0.17 1.57 4.97; H9 0.35 1.35 6.03; C10 -1.17 1.57 4.48; H11 -2.00 1.38 5.16; C12 -1.42 1.83 3.10; H13 -2.44 1.85 2.71; C14 1.06 -2.03 2.86; H15 1.84 -2.22 2.12; C16 -0.31 -2.18 2.49; H17 -0.58 -2.49 1.48; C18 -1.36 -1.88 3.39; H19 -2.39 -1.96 3.06; C20 -1.02 -1.48 4.71; H21 -1.81 -1.24 5.43; C22 0.35 -1.39 5.10; H23 0.59 -1.05 6.11; C24 1.40 -1.61 4.16; H25 2.44 -1.50 4.46"}, "run_times": ["a search for a fragment's poses with the learned potential PET-MAD (137 atoms): 1,204 s on 16 vCPUs (AMD EPYC).", "relaxations with a learned potential, and not DFT (137 atoms): 19 s on one shared H100.", "rev-vdW-DF2 relaxation of a slab, 5 runs (112 to 137 atoms): 51 to 2,328 s each on 16 vCPUs (AMD EPYC, Intel Xeon).", "rev-vdW-DF2 single point on a slab, with a search for lower electronic states, 3 runs (112 to 137 atoms): 35 to 581 s each on 16 vCPUs (AMD EPYC, Intel Xeon).", "r²SCAN+rVV10 single point on a slab, with a search for lower electronic states, 2 runs (112 to 137 atoms): 165 to 226 s each on 16 vCPUs (AMD EPYC).", "optB88-vdW single point on a slab, with a search for lower electronic states, 2 runs (112 to 137 atoms): 97 to 110 s each on 16 vCPUs (AMD EPYC).", "RPBE single point on a slab, with a search for lower electronic states, 2 runs (112 to 137 atoms): 62 to 210 s each on 16 vCPUs (AMD EPYC, Intel Xeon).", "rev-vdW-DF2 force constants of an adsorbate by finite differences in the DFT code, 5 runs (137 atoms): 602 to 1,047 s each on 16 vCPUs (AMD EPYC, Intel Xeon)."]}